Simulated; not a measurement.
{"formula": "RuAl", "space_group": "Pm-3m", "property": "dilute substitutional solute", "of": {"solute": "Zr"}, "method": {"name": "r²SCAN supercell, relaxed in a fixed cell and corrected for its strain", "program": "dft", "known_error": "In pure non-magnetic metals, plain r²SCAN missed 22 measured heats of solution by 0.13 eV on average and up to 0.5, 32 changes of volume by 0.6 Å³ and up to 3.8, with transition metals' the worst, and 18 bindings with a vacancy by 0.07 eV and up to 0.2, and all three heats at saturation were 0.3 to 0.7 eV too high; no compound was checked."}, "notes": ["One atom of Zr took the place of one of Al or Ru in a supercell of 64 atoms that repeats every 10.3 Å, and the atoms were relaxed in the fixed cell. Each of two unlike sites was calculated.", "No site between the atoms was calculated. Each relaxation kept its starting symmetry, so a lower form with less would have been missed. Zero-point motion and the entropy of vibrations are left out.", "In a compound the vacancy that binds most strongly may be a rare one, and the commonest may bind much less, or be repelled."], "caution": "Some of these results are doubtful; see the notes after them.", "values": {"replaces": "Al", "heat_of_solution_from_its_element_eV": -1.43, "chemical_potential_of_the_replaced_atom_for_that_heat_from_its_element_eV": -1.42, "heat_of_solution_at_saturation_eV": 0.13, "change_of_volume_Å3_per_solute_atom": 8.7, "strongest_binding_with_a_neighbouring_vacancy_eV": 0.08, "that_vacancy_is_of": "Ru"}, "structure": {"cell": {"a": 2.982}, "sites": [["Ru", "1a", 0, 0, 0], ["Al", "1b", 0.5, 0.5, 0.5]], "relaxed_in": "r²SCAN", "starting_structure": "a measured one from the Crystallography Open Database"}, "ground_state": {"method": "r²SCAN", "program": "dft", "energy_above_hull_meV_per_atom": 0, "magnetic_order": "none"}, "notes_on_the_results": {"notes": ["Its heat of solution on Al is −1.43 eV, counted from ω-Zr (space group P6/mmm, lower in r²SCAN than its usual form), so dissolving it gives off heat. That is for the growth of the host that favours the solute most, with a chemical potential, counted from the element at 0 K, of −1.42 eV for Al, in equilibrium with elemental Ru. It would be 0.26 eV on Ru, in the growth that favours each. At saturation the heat on Al is 0.13 eV, with chemical potentials, counted from the elements at 0 K, of −1.12 eV for Zr and −0.98 eV for Al, in equilibrium with solid ZrRu₄Al₃ from Alexandria. The higher that is, the less dissolves.", "Relaxing moves the nearest atoms: 8 Ru by 0.07 Å outwards on average; 6 Al by 0.01 Å outwards on average. By the cell's stress and the host's bulk modulus, each atom of Zr would swell the crystal by 8.7 Å³, or 65% of a mean atom's volume. For the fixed cell's strain, 0.04 eV has been taken off its energy there. For so large a misfit, larger cells changed the heats by up to 0.2 eV in our tests. The Zr has next to no moment.", "Its binding energy with a vacancy of Ru at 2.58 Å is 0.08 eV, so they attract. There the Zr moves 0.12 Å towards the empty site. With other neighbours it is −0.13 eV for Al at 2.98 Å. Each is counted from the solute and the vacancy in cells of their own, with every cell corrected for its strain."]}, "run_times": {"this_property": ["Choice of a supercell: 3 s on 16 vCPUs (AMD EPYC).", "r²SCAN single point, 3 runs (2 atoms, 6,912 k-points): 5 to 6 s each on 4 vCPUs (AMD EPYC), summing to 16 s.", "r²SCAN single point, 12 runs: from 21 s (63 atoms, 3×3×3 k-mesh, spin-polarised) to 4.3 min (63 atoms, 6×6×6 k-mesh, spin-polarised) on 16 vCPUs (AMD EPYC), summing to 12 min.", "r²SCAN relaxation in a fixed cell, 14 runs (3×3×3 k-mesh): from 12 s (64 atoms, 4 steps) to 87 s (63 atoms, spin-polarised, 5 steps) on 16 vCPUs (AMD EPYC), summing to 6.4 min.", "Together these used 5.0 vCPU-hours.", "Its runs, timed or not, include those on the perfect crystal, but not any shared ones behind its elements' energies and its competing phases."]}}